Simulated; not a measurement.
{"material": "amorphous Be₀.₅Si₀.₅O₁.₀₉N₀.₂₇ on Ge", "family": "amorphous insulators on silicon, germanium and other cubic channels", "design": {"channel": "Ge", "host": "Si", "guest": "Be", "share": 0.5, "nitrogen": 0.2}, "what": "one periodic stack of amorphous Be₀.₅Si₀.₅O₁.₀₉N₀.₂₇ and Ge(001), with two interfaces", "formula": "Be35Ge88N22O88Si35", "method": "A stack is periodic, with two abrupt interfaces on Ge(001), and has no native oxide, interlayer, hydrogen or fixed charge. The insulator has just enough extra anions to take the electrons of the faces' cut bonds. The insulator was melted and quenched between the faces by the learned potential PET-MAD, with every mass set to 25 u, under restraints that keep the channel whole, its back bonds free of anions, the anions apart and the film unpolarised. Then r²SCAN relaxed it for up to about eight steps at one k-point, with the channel's inner planes held, and lined up the two sides by the potentials at their atoms. The insulator's edges are medians over 6 cells of the glass alone, which PET-MAD quenched and r²SCAN relaxed. They are from PBE0 with 1/ε∞ of exact exchange, in one snapshot of PET-MAD's zero-point and 300 K vibrations. The channel's edges are HSE06's at r²SCAN's lattice, with the valence edge raised as spin–orbit coupling raises r²SCAN's. The code is our DFT code, but for the channel's lattice and spin–orbit shift and the glass's ε∞, which are VASP's.", "check_against_measurements": {"summary": "This method failed its check, against internal photoemission from one group on 12 channels and photoemission from seven groups on silicon. Between channels, a change in the insulator's conduction edge over the channel's valence edge was 0.68 eV off (root mean square), where 0.5 was allowed and predicting no change gives 0.70. A change of insulator was 0.69 eV off for electrons, against 0.64, and 0.87 for holes, against 0.92. Without silica, both were about twice as far off as predicting no change. Against internal photoemission, the conduction edges of insulators other than silica lay 0.5 eV too low on silicon, on average, and 0.5 eV too high on germanium. Barriers for holes were 0.7 eV too high on average, and Al₂O₃'s and HfO₂'s on silicon 0.9 to 2.3 eV too high. Nine of the alloy channels weren't compared, SiGe among them. The channel's gap, which the barrier for electrons subtracts, is unchecked, as are the density, the permittivity and the bonds.", "properties": {}}, "caveats": ["The potential feels no long-range field, and it sets where the ions near the interface end up, and so the interface's dipole. Melting eight pairs again in r²SCAN moved their mean barriers by up to 0.7 eV, and the standard errors leave that out.", "A stack has a gap if r²SCAN gives it over 0.3 eV at its one k-point. The others are averaged in, and the mean is unsound if they are the majority.", "By our own rule, a cell is partly crystallised if its cations' strongest Bragg peak is over half a perfect crystal's. Glassy ones have 0.15 to 0.4 of it, and some lie between.", "The hybrid's gaps of these glasses can miss those of real films by about 2 eV either way. Silica's is 9.9 eV against a measured 8.9 (Afanas'ev and Stesmans, 2000)."], "this_stack": {"electron_barrier_ev": 3.577, "hole_barrier_ev": 3.208, "r2scan_gap_at_one_k_point_ev": 0.521}, "mean_of_all_stacks": {"electron_barrier_ev": null, "hole_barrier_ev": null, "percent_with_a_gap": 30.0}, "partly_crystallised": false, "strongest_bragg_peak_of_the_cations": 0.152, "mean_atom_of_the_channel_faces": {"bonds_to_insulator_anions": 1.75, "bonds_to_insulator_cations": 0.125, "bonds_along_the_face": 0.0, "share_with_under_four_bonds": 0.188}, "largest_force_left_ev_angstrom": 0.129, "quench_ps": 13.8, "structure_from_learned_potential": {"lattice_angstrom": [[11.361, 0.0, 0.0], [0.0, 11.361, 0.0], [0.0, 0.0, 33.349]], "sites_fractional": [["Ge", 0.9789, 0.9896, 0.4332], ["Ge", 0.258, 0.2818, 0.4173], ["Ge", 0.9416, 0.4461, 0.4258], ["Ge", 0.2419, 0.7574, 0.4432], ["Ge", 0.5438, 0.0331, 0.4299], ["Ge", 0.7344, 0.2423, 0.425], ["Ge", 0.4339, 0.4449, 0.4155], ["Ge", 0.7682, 0.781, 0.4229], ["Ge", 0.1122, 0.3893, 0.3781], ["Ge", 0.3809, 0.1242, 0.3865], ["Ge", 0.1304, 0.8831, 0.3908], ["Ge", 0.3712, 0.6391, 0.3907], ["Ge", 0.6149, 0.3754, 0.3825], ["Ge", 0.8756, 0.1252, 0.3839], ["Ge", 0.6304, 0.8905, 0.3807], ["Ge", 0.8757, 0.6243, 0.3862], ["Ge", 0.9998, 0.247, 0.3401], ["Ge", 0.251, 0.001, 0.3438], ["Ge", 0.0077, 0.7507, 0.3446], ["Ge", 0.2532, 0.5115, 0.3417], ["Ge", 0.4964, 0.2465, 0.3402], ["Ge", 0.756, 0.0059, 0.3389], ["Ge", 0.5019, 0.7526, 0.3437], ["Ge", 0.7476, 0.504, 0.3423], ["Ge", 0.125, 0.125, 0.2981], ["Ge", 0.375, 0.375, 0.2981], ["Ge", 0.125, 0.625, 0.2981], ["Ge", 0.375, 0.875, 0.2981], ["Ge", 0.625, 0.125, 0.2981], ["Ge", 0.875, 0.375, 0.2981], ["Ge", 0.625, 0.625, 0.2981], ["Ge", 0.875, 0.875, 0.2981], ["Ge", 0.0, 0.0, 0.2555], ["Ge", 0.25, 0.25, 0.2555], ["Ge", 0.0, 0.5, 0.2555], ["Ge", 0.25, 0.75, 0.2555], ["Ge", 0.5, 0.0, 0.2555], ["Ge", 0.75, 0.25, 0.2555], ["Ge", 0.5, 0.5, 0.2555], ["Ge", 0.75, 0.75, 0.2555], ["Ge", 0.125, 0.375, 0.2129], ["Ge", 0.375, 0.125, 0.2129], ["Ge", 0.125, 0.875, 0.2129], ["Ge", 0.375, 0.625, 0.2129], ["Ge", 0.625, 0.375, 0.2129], ["Ge", 0.875, 0.125, 0.2129], ["Ge", 0.625, 0.875, 0.2129], ["Ge", 0.875, 0.625, 0.2129], ["Ge", 0.0, 0.25, 0.1703], ["Ge", 0.25, 0.0, 0.1703], ["Ge", 0.0, 0.75, 0.1703], ["Ge", 0.25, 0.5, 0.1703], ["Ge", 0.5, 0.25, 0.1703], ["Ge", 0.75, 0.0, 0.1703], ["Ge", 0.5, 0.75, 0.1703], ["Ge", 0.75, 0.5, 0.1703], ["Ge", 0.125, 0.125, 0.1277], ["Ge", 0.375, 0.375, 0.1277], ["Ge", 0.125, 0.625, 0.1277], ["Ge", 0.375, 0.875, 0.1277], ["Ge", 0.625, 0.125, 0.1277], ["Ge", 0.875, 0.375, 0.1277], ["Ge", 0.625, 0.625, 0.1277], ["Ge", 0.875, 0.875, 0.1277], ["Ge", 0.0065, 0.9967, 0.0838], ["Ge", 0.2442, 0.2534, 0.0849], ["Ge", 0.0001, 0.5051, 0.0827], ["Ge", 0.2517, 0.7501, 0.083], ["Ge", 0.5051, 0.9959, 0.0848], ["Ge", 0.7628, 0.2445, 0.0847], ["Ge", 0.5034, 0.4985, 0.0878], ["Ge", 0.7456, 0.76, 0.0866], ["Ge", 0.1254, 0.3803, 0.0386], ["Ge", 0.3713, 0.1181, 0.0475], ["Ge", 0.1338, 0.8779, 0.0375], ["Ge", 0.3821, 0.6201, 0.0445], ["Ge", 0.6448, 0.3868, 0.0489], ["Ge", 0.8962, 0.1283, 0.0399], ["Ge", 0.6357, 0.8825, 0.0391], ["Ge", 0.8788, 0.6493, 0.045], ["Ge", 0.0331, 0.2362, 0.992], ["Ge", 0.2452, 0.0239, 0.9961], ["Ge", 0.989, 0.7755, 0.995], ["Ge", 0.2912, 0.4701, 0.9992], ["Ge", 0.5048, 0.2586, 0.0187], ["Ge", 0.7926, 0.9882, 0.9963], ["Ge", 0.5245, 0.727, 0.0041], ["Ge", 0.7409, 0.5379, 0.0058], ["N", 0.964, 0.5143, 0.6298], ["O", 0.5852, 0.6639, 0.5918], ["O", 0.4821, 0.2317, 0.79], ["O", 0.4143, 0.2465, 0.6456], ["O", 0.5663, 0.6207, 0.7754], ["Si", 0.8591, 0.9201, 0.5739], ["O", 0.8457, 0.4891, 0.9723], ["N", 0.2862, 0.4569, 0.9461], ["Be", 0.1047, 0.104, 0.8843], ["O", 0.3958, 0.3951, 0.5858], ["O", 0.5011, 0.189, 0.7148], ["O", 0.7655, 0.3593, 0.6137], ["O", 0.8159, 0.2391, 0.55], ["N", 0.9972, 0.8867, 0.5579], ["O", 0.419, 0.8365, 0.8925], ["O", 0.5364, 0.9875, 0.9422], ["Be", 0.8053, 0.0242, 0.8659], ["O", 0.0317, 0.4693, 0.4704], ["Si", 0.9532, 0.9622, 0.7186], ["O", 0.3272, 0.62, 0.7202], ["O", 0.4365, 0.7793, 0.9653], ["Si", 0.1355, 0.1619, 0.8057], ["Be", 0.8985, 0.5468, 0.6744], ["O", 0.3413, 0.9538, 0.7305], ["Si", 0.7151, 0.4479, 0.8333], ["Si", 0.6034, 0.6868, 0.7354], ["O", 0.7318, 0.1625, 0.6626], ["O", 0.8444, 0.4686, 0.8524], ["O", 0.3598, 0.6183, 0.5658], ["Be", 0.1399, 0.9916, 0.6591], ["O", 0.4554, 0.4546, 0.8128], ["N", 0.5953, 0.2424, 0.5906], ["Si", 0.4563, 0.2687, 0.5962], ["Be", 0.6961, 0.18, 0.8582], ["O", 0.1682, 0.5878, 0.5205], ["Si", 0.414, 0.9717, 0.9161], ["O", 0.9941, 0.6371, 0.869], ["Be", 0.3081, 0.1576, 0.6328], ["O", 0.2481, 0.5176, 0.7904], ["Be", 0.8475, 0.3784, 0.9494], ["O", 0.8221, 0.1543, 0.8766], ["Be", 0.64, 0.7121, 0.4992], ["O", 0.0363, 0.8046, 0.921], ["Be", 0.818, 0.1066, 0.5605], ["O", 0.8517, 0.916, 0.8862], ["Si", 0.1548, 0.4099, 0.7975], ["O", 0.2058, 0.6597, 0.9055], ["O", 0.9638, 0.1496, 0.6609], ["Si", 0.3357, 0.5163, 0.6025], ["N", 0.6441, 0.3175, 0.8445], ["Be", 0.3272, 0.5393, 0.8282], ["Be", 0.8222, 0.5578, 0.7577], ["N", 0.6394, 0.141, 0.4512], ["O", 0.5564, 0.5868, 0.6997], ["N", 0.4021, 0.6691, 0.8308], ["Si", 0.1201, 0.8813, 0.5859], ["O", 0.9429, 0.2742, 0.9499], ["N", 0.1956, 0.1218, 0.6546], ["Be", 0.4168, 0.3669, 0.9441], ["O", 0.1093, 0.3898, 0.7531], ["O", 0.417, 0.0589, 0.8793], ["Si", 0.0023, 0.3899, 0.7206], ["O", 0.2071, 0.9932, 0.5769], ["O", 0.4045, 0.9727, 0.5355], ["Si", 0.9516, 0.5459, 0.8355], ["O", 0.6309, 0.6284, 0.982], ["Be", 0.7746, 0.326, 0.7589], ["N", 0.1731, 0.1659, 0.9799], ["O", 0.0086, 0.2177, 0.7994], ["O", 0.1999, 0.4955, 0.6149], ["O", 0.1045, 0.9649, 0.7076], ["Si", 0.7139, 0.6862, 0.5742], ["O", 0.1529, 0.8961, 0.7762], ["O", 0.876, 0.8752, 0.4469], ["O", 0.6952, 0.2206, 0.7594], ["O", 0.2792, 0.4696, 0.8662], ["O", 0.1183, 0.6735, 0.7539], ["Si", 0.1854, 0.9194, 0.826], ["N", 0.0351, 0.0357, 0.482], ["O", 0.6798, 0.4236, 0.5395], ["Be", 0.8116, 0.7972, 0.7568], ["O", 0.0843, 0.2964, 0.6086], ["O", 0.0277, 0.0396, 0.9157], ["N", 0.8474, 0.3356, 0.4464], ["O", 0.6904, 0.0458, 0.8357], ["O", 0.7489, 0.6812, 0.7394], ["Be", 0.9635, 0.966, 0.5181], ["O", 0.2137, 0.2888, 0.8166], ["Be", 0.8067, 0.4842, 0.6258], ["Be", 0.1039, 0.58, 0.481], ["O", 0.5603, 0.0209, 0.7665], ["Si", 0.2508, 0.6904, 0.5361], ["Si", 0.6414, 0.9498, 0.8036], ["O", 0.0356, 0.2629, 0.517], ["O", 0.9189, 0.6096, 0.792], ["O", 0.1984, 0.7672, 0.5723], ["N", 0.0778, 0.352, 0.6783], ["Be", 0.072, 0.7965, 0.7577], ["Si", 0.304, 0.059, 0.5517], ["Si", 0.6157, 0.1057, 0.9443], ["Si", 0.4234, 0.8119, 0.8415], ["N", 0.6243, 0.5558, 0.8536], ["N", 0.1557, 0.2553, 0.457], ["O", 0.1977, 0.1175, 0.7632], ["O", 0.3871, 0.2291, 0.9354], ["Be", 0.9278, 0.5323, 0.5832], ["O", 0.3991, 0.5585, 0.644], ["O", 0.7336, 0.6476, 0.5267], ["Si", 0.5664, 0.1684, 0.7578], ["O", 0.4242, 0.3739, 0.9944], ["Si", 0.9497, 0.9238, 0.9208], ["Si", 0.0814, 0.4259, 0.6322], ["N", 0.5259, 0.7639, 0.5219], ["N", 0.9353, 0.5255, 0.7213], ["Si", 0.1162, 0.1574, 0.4932], ["N", 0.8358, 0.0388, 0.6028], ["Be", 0.6853, 0.2696, 0.6399], ["O", 0.5339, 0.4095, 0.9189], ["Be", 0.9397, 0.1859, 0.7626], ["Be", 0.4937, 0.6864, 0.5602], ["Be", 0.4473, 0.1848, 0.8923], ["O", 0.7711, 0.8123, 0.5837], ["Si", 0.2945, 0.546, 0.9073], ["O", 0.592, 0.1871, 0.9826], ["N", 0.1851, 0.2187, 0.8945], ["Be", 0.849, 0.222, 0.915], ["O", 0.752, 0.0661, 0.9509], ["O", 0.2386, 0.1318, 0.5171], ["Si", 0.4329, 0.8632, 0.5035], ["N", 0.3, 0.7801, 0.4957], ["O", 0.8652, 0.9628, 0.6809], ["Si", 0.4112, 0.5469, 0.6924], ["O", 0.8317, 0.998, 0.5308], ["Si", 0.0927, 0.7252, 0.886], ["O", 0.057, 0.4555, 0.8278], ["O", 0.1038, 0.8899, 0.6337], ["O", 0.5426, 0.8109, 0.7289], ["O", 0.3587, 0.1583, 0.5853], ["Si", 0.4992, 0.3212, 0.8272], ["Be", 0.634, 0.3248, 0.9045], ["Be", 0.7791, 0.513, 0.5368], ["O", 0.9316, 0.0619, 0.7497], ["Be", 0.2386, 0.6077, 0.7537], ["N", 0.2929, 0.0124, 0.9433], ["O", 0.407, 0.28, 0.8608], ["Be", 0.6453, 0.4943, 0.6771], ["O", 0.9119, 0.4562, 0.5451], ["Si", 0.0839, 0.2185, 0.6514], ["Si", 0.2114, 0.9912, 0.742], ["N", 0.1376, 0.051, 0.8389], ["O", 0.4051, 0.407, 0.7043], ["O", 0.7597, 0.3252, 0.9214], ["O", 0.4308, 0.6064, 0.908], ["O", 0.749, 0.4491, 0.7818], ["O", 0.799, 0.5811, 0.5905], ["N", 0.9003, 0.8934, 0.971], ["Si", 0.2536, 0.1671, 0.9345], ["Be", 0.0051, 0.6028, 0.7534], ["O", 0.4656, 0.9317, 0.4617], ["O", 0.8983, 0.2998, 0.738], ["O", 0.1295, 0.8077, 0.8485], ["O", 0.765, 0.5327, 0.667], ["O", 0.3256, 0.8993, 0.8233], ["Be", 0.5428, 0.5256, 0.8963], ["Be", 0.4704, 0.9208, 0.7388], ["Si", 0.7064, 0.32, 0.5699], ["Be", 0.4326, 0.7328, 0.9238], ["Si", 0.8402, 0.0799, 0.6507], ["Be", 0.0751, 0.3474, 0.4819], ["O", 0.5487, 0.86, 0.8247], ["O", 0.1211, 0.6633, 0.4462], ["O", 0.6025, 0.3624, 0.6703], ["O", 0.6713, 0.7171, 0.4554], ["Be", 0.2651, 0.3026, 0.8652], ["O", 0.7447, 0.8799, 0.7826], ["Si", 0.5217, 0.5878, 0.8192], ["O", 0.9446, 0.8308, 0.7415], ["Be", 0.9259, 0.3204, 0.5382], ["Si", 0.4815, 0.3, 0.686], ["O", 0.5959, 0.1818, 0.9026]]}, "structure_after_r2scan": {"lattice_angstrom": [[11.361, 0.0, 0.0], [0.0, 11.361, 0.0], [0.0, 0.0, 33.349]], "sites_fractional": [["Ge", 0.9721, 0.9706, 0.4338], ["Ge", 0.2182, 0.2549, 0.4158], ["Ge", 0.9417, 0.4522, 0.4214], ["Ge", 0.2396, 0.7351, 0.4398], ["Ge", 0.5383, 0.03, 0.4305], ["Ge", 0.7369, 0.236, 0.4246], ["Ge", 0.4406, 0.4388, 0.4202], ["Ge", 0.7522, 0.7726, 0.4227], ["Ge", 0.1089, 0.3915, 0.3756], ["Ge", 0.3762, 0.1243, 0.388], ["Ge", 0.1288, 0.8725, 0.3907], ["Ge", 0.3816, 0.6288, 0.3894], ["Ge", 0.6181, 0.3774, 0.3833], ["Ge", 0.8801, 0.115, 0.3837], ["Ge", 0.6242, 0.8893, 0.3806], ["Ge", 0.8653, 0.6259, 0.3849], ["Ge", 0.9975, 0.244, 0.3396], ["Ge", 0.2489, 0.9985, 0.3441], ["Ge", 0.0041, 0.7481, 0.3443], ["Ge", 0.2551, 0.5104, 0.341], ["Ge", 0.4948, 0.2475, 0.3415], ["Ge", 0.7531, 0.0036, 0.3391], ["Ge", 0.4997, 0.7514, 0.3425], ["Ge", 0.7464, 0.5001, 0.341], ["Ge", 0.125, 0.125, 0.2981], ["Ge", 0.375, 0.375, 0.2981], ["Ge", 0.125, 0.625, 0.2981], ["Ge", 0.375, 0.875, 0.2981], ["Ge", 0.625, 0.125, 0.2981], ["Ge", 0.875, 0.375, 0.2981], ["Ge", 0.625, 0.625, 0.2981], ["Ge", 0.875, 0.875, 0.2981], ["Ge", 0.0, 0.0, 0.2555], ["Ge", 0.25, 0.25, 0.2555], ["Ge", 0.0, 0.5, 0.2555], ["Ge", 0.25, 0.75, 0.2555], ["Ge", 0.5, 0.0, 0.2555], ["Ge", 0.75, 0.25, 0.2555], ["Ge", 0.5, 0.5, 0.2555], ["Ge", 0.75, 0.75, 0.2555], ["Ge", 0.125, 0.375, 0.2129], ["Ge", 0.375, 0.125, 0.2129], ["Ge", 0.125, 0.875, 0.2129], ["Ge", 0.375, 0.625, 0.2129], ["Ge", 0.625, 0.375, 0.2129], ["Ge", 0.875, 0.125, 0.2129], ["Ge", 0.625, 0.875, 0.2129], ["Ge", 0.875, 0.625, 0.2129], ["Ge", 0.0, 0.25, 0.1703], ["Ge", 0.25, 0.0, 0.1703], ["Ge", 0.0, 0.75, 0.1703], ["Ge", 0.25, 0.5, 0.1703], ["Ge", 0.5, 0.25, 0.1703], ["Ge", 0.75, 0.0, 0.1703], ["Ge", 0.5, 0.75, 0.1703], ["Ge", 0.75, 0.5, 0.1703], ["Ge", 0.125, 0.125, 0.1277], ["Ge", 0.375, 0.375, 0.1277], ["Ge", 0.125, 0.625, 0.1277], ["Ge", 0.375, 0.875, 0.1277], ["Ge", 0.625, 0.125, 0.1277], ["Ge", 0.875, 0.375, 0.1277], ["Ge", 0.625, 0.625, 0.1277], ["Ge", 0.875, 0.875, 0.1277], ["Ge", 0.0024, 0.9966, 0.0836], ["Ge", 0.2418, 0.2523, 0.0846], ["Ge", 0.002, 0.5026, 0.083], ["Ge", 0.2531, 0.7463, 0.0834], ["Ge", 0.503, 0.9962, 0.0848], ["Ge", 0.7601, 0.2459, 0.0851], ["Ge", 0.5017, 0.4984, 0.0876], ["Ge", 0.7451, 0.7616, 0.0854], ["Ge", 0.12, 0.375, 0.037], ["Ge", 0.366, 0.1153, 0.0468], ["Ge", 0.1348, 0.8754, 0.0381], ["Ge", 0.3782, 0.6146, 0.0429], ["Ge", 0.6383, 0.3819, 0.0478], ["Ge", 0.8881, 0.1269, 0.0395], ["Ge", 0.6281, 0.8805, 0.0374], ["Ge", 0.8725, 0.6375, 0.0443], ["Ge", 0.0231, 0.2292, 0.9912], ["Ge", 0.2391, 0.0211, 0.9956], ["Ge", 0.9714, 0.7858, 0.0011], ["Ge", 0.2844, 0.464, 0.998], ["Ge", 0.4973, 0.2548, 0.0176], ["Ge", 0.7812, 0.9899, 0.9961], ["Ge", 0.5197, 0.7217, 0.0027], ["Ge", 0.7332, 0.5297, 0.004], ["N", 0.9417, 0.4979, 0.6272], ["O", 0.564, 0.6437, 0.59], ["O", 0.4643, 0.2185, 0.7877], ["O", 0.3906, 0.2344, 0.6435], ["O", 0.5467, 0.6074, 0.7729], ["Si", 0.836, 0.902, 0.5739], ["O", 0.8365, 0.4799, 0.9701], ["N", 0.2726, 0.4473, 0.9451], ["Be", 0.092, 0.0908, 0.8815], ["O", 0.3732, 0.3848, 0.5841], ["O", 0.4802, 0.1757, 0.7124], ["O", 0.7413, 0.3439, 0.6106], ["O", 0.7888, 0.2207, 0.5477], ["N", 0.9715, 0.8615, 0.5576], ["O", 0.4044, 0.825, 0.8912], ["O", 0.5266, 0.9766, 0.9406], ["Be", 0.7893, 0.0108, 0.8653], ["O", 0.0242, 0.4488, 0.4679], ["Si", 0.9339, 0.9488, 0.7172], ["O", 0.3098, 0.6073, 0.7194], ["O", 0.4303, 0.7682, 0.9634], ["Si", 0.1207, 0.1502, 0.802], ["Be", 0.8727, 0.5373, 0.6708], ["O", 0.3221, 0.9364, 0.7284], ["Si", 0.6984, 0.4342, 0.8308], ["Si", 0.5848, 0.6732, 0.7331], ["O", 0.7097, 0.1503, 0.6604], ["O", 0.8273, 0.451, 0.8505], ["O", 0.3408, 0.6091, 0.5645], ["Be", 0.1205, 0.9781, 0.6571], ["O", 0.4397, 0.4413, 0.8109], ["N", 0.5695, 0.2281, 0.5883], ["Si", 0.431, 0.2569, 0.5941], ["Be", 0.6829, 0.167, 0.8554], ["O", 0.1536, 0.5788, 0.5189], ["Si", 0.4028, 0.9602, 0.9151], ["O", 0.9699, 0.6262, 0.8683], ["Be", 0.2842, 0.1464, 0.6308], ["O", 0.2307, 0.5055, 0.7898], ["Be", 0.8362, 0.3676, 0.9475], ["O", 0.807, 0.1415, 0.8753], ["Be", 0.62, 0.7058, 0.4983], ["O", 0.0188, 0.7879, 0.922], ["Be", 0.7939, 0.0883, 0.5589], ["O", 0.836, 0.9044, 0.8871], ["Si", 0.134, 0.4013, 0.7977], ["O", 0.1871, 0.6452, 0.9022], ["O", 0.9416, 0.1402, 0.6591], ["Si", 0.3147, 0.5067, 0.601], ["N", 0.6284, 0.3034, 0.8421], ["Be", 0.3128, 0.5244, 0.8267], ["Be", 0.8061, 0.5463, 0.755], ["N", 0.6448, 0.1315, 0.4505], ["O", 0.537, 0.5723, 0.6978], ["N", 0.3863, 0.6558, 0.8294], ["Si", 0.0987, 0.8705, 0.5828], ["O", 0.9302, 0.2626, 0.9491], ["N", 0.1745, 0.1085, 0.6539], ["Be", 0.4042, 0.3571, 0.9422], ["O", 0.0672, 0.4146, 0.7551], ["O", 0.4043, 0.0469, 0.8781], ["Si", 0.9748, 0.3816, 0.7176], ["O", 0.168, 0.9929, 0.5703], ["O", 0.3752, 0.9645, 0.5337], ["Si", 0.9354, 0.5297, 0.835], ["O", 0.6261, 0.6231, 0.9808], ["Be", 0.7529, 0.3141, 0.7561], ["N", 0.1618, 0.1578, 0.9784], ["O", 0.9973, 0.2126, 0.7943], ["O", 0.1789, 0.486, 0.6135], ["O", 0.0841, 0.9491, 0.7054], ["Si", 0.6917, 0.6701, 0.5724], ["O", 0.1324, 0.8796, 0.7741], ["O", 0.8639, 0.8613, 0.4462], ["O", 0.6759, 0.2068, 0.7567], ["O", 0.2676, 0.4544, 0.8651], ["O", 0.0991, 0.6565, 0.7511], ["Si", 0.1631, 0.9057, 0.8238], ["N", 0.0196, 0.0086, 0.484], ["O", 0.6571, 0.4074, 0.5361], ["Be", 0.7919, 0.7842, 0.7544], ["O", 0.067, 0.2845, 0.6081], ["O", 0.0197, 0.0231, 0.9136], ["N", 0.863, 0.3236, 0.4433], ["O", 0.6749, 0.0319, 0.8341], ["O", 0.7299, 0.6684, 0.7376], ["Be", 0.9394, 0.9404, 0.5176], ["O", 0.1984, 0.2779, 0.8126], ["Be", 0.785, 0.468, 0.6225], ["Be", 0.1052, 0.5523, 0.4779], ["O", 0.5419, 0.008, 0.7645], ["Si", 0.2361, 0.6823, 0.5333], ["Si", 0.6229, 0.9375, 0.8016], ["O", 0.0002, 0.2391, 0.5129], ["O", 0.9075, 0.5849, 0.7902], ["O", 0.1886, 0.7666, 0.5682], ["N", 0.06, 0.3403, 0.6782], ["Be", 0.05, 0.7774, 0.755], ["Si", 0.2754, 0.0538, 0.5485], ["Si", 0.6029, 0.0967, 0.943], ["Si", 0.4046, 0.7991, 0.8399], ["N", 0.6086, 0.5423, 0.8513], ["N", 0.1055, 0.218, 0.4491], ["O", 0.181, 0.1023, 0.7598], ["O", 0.3729, 0.2205, 0.9337], ["Be", 0.9079, 0.5137, 0.5801], ["O", 0.3788, 0.5474, 0.6425], ["O", 0.7106, 0.6348, 0.5245], ["Si", 0.547, 0.1546, 0.7551], ["O", 0.4165, 0.3683, 0.9925], ["Si", 0.9377, 0.9114, 0.9205], ["Si", 0.0622, 0.4144, 0.6312], ["N", 0.5085, 0.7591, 0.5224], ["N", 0.9079, 0.5154, 0.7171], ["Si", 0.089, 0.1389, 0.4921], ["N", 0.8144, 0.0235, 0.6016], ["Be", 0.6617, 0.2555, 0.6372], ["O", 0.5202, 0.3984, 0.9168], ["Be", 0.9218, 0.1747, 0.7596], ["Be", 0.4731, 0.6766, 0.5594], ["Be", 0.4333, 0.1736, 0.891], ["O", 0.7459, 0.7959, 0.5842], ["Si", 0.2791, 0.5342, 0.9054], ["O", 0.579, 0.177, 0.9816], ["N", 0.1723, 0.2047, 0.8918], ["Be", 0.8329, 0.2082, 0.9142], ["O", 0.7411, 0.0623, 0.9496], ["O", 0.219, 0.1335, 0.5133], ["Si", 0.4163, 0.8569, 0.5024], ["N", 0.2885, 0.7682, 0.4923], ["O", 0.8452, 0.952, 0.6798], ["Si", 0.3916, 0.5345, 0.6909], ["O", 0.8084, 0.9772, 0.5304], ["Si", 0.0714, 0.7119, 0.8851], ["O", 0.0458, 0.4415, 0.8323], ["O", 0.0913, 0.8766, 0.6308], ["O", 0.5246, 0.7973, 0.7262], ["O", 0.3314, 0.1477, 0.5834], ["Si", 0.4838, 0.3076, 0.8248], ["Be", 0.62, 0.3131, 0.903], ["Be", 0.7569, 0.4982, 0.5357], ["O", 0.9152, 0.0492, 0.7484], ["Be", 0.2205, 0.5952, 0.7526], ["N", 0.2835, 0.0037, 0.943], ["O", 0.3924, 0.2658, 0.8586], ["Be", 0.6225, 0.4812, 0.6737], ["O", 0.8895, 0.4372, 0.5422], ["Si", 0.0642, 0.2058, 0.6508], ["Si", 0.1921, 0.9739, 0.7397], ["N", 0.1177, 0.0399, 0.8354], ["O", 0.3837, 0.394, 0.7025], ["O", 0.7454, 0.3132, 0.9206], ["O", 0.4153, 0.5953, 0.9065], ["O", 0.7298, 0.436, 0.7794], ["O", 0.7781, 0.5626, 0.5863], ["N", 0.8898, 0.8925, 0.9716], ["Si", 0.2396, 0.158, 0.9325], ["Be", 0.9986, 0.5647, 0.752], ["O", 0.4581, 0.9294, 0.4621], ["O", 0.8769, 0.2867, 0.7352], ["O", 0.1045, 0.798, 0.848], ["O", 0.74, 0.5219, 0.6623], ["O", 0.3034, 0.8841, 0.8229], ["Be", 0.5276, 0.5141, 0.8939], ["Be", 0.4517, 0.9056, 0.7363], ["Si", 0.6806, 0.304, 0.5671], ["Be", 0.4207, 0.7214, 0.9221], ["Si", 0.8193, 0.0682, 0.6492], ["Be", 0.9969, 0.3114, 0.4704], ["O", 0.5287, 0.8495, 0.8228], ["O", 0.1312, 0.6272, 0.4409], ["O", 0.5795, 0.349, 0.6675], ["O", 0.6489, 0.7122, 0.454], ["Be", 0.2519, 0.2898, 0.8629], ["O", 0.7255, 0.8664, 0.7808], ["Si", 0.5057, 0.5754, 0.8171], ["O", 0.9239, 0.818, 0.7399], ["Be", 0.9002, 0.3017, 0.5368], ["Si", 0.4591, 0.287, 0.6838], ["O", 0.581, 0.1713, 0.9014]]}, "definitions": "The barrier for holes is the channel's valence edge less the insulator's, and that for electrons is the insulator's conduction edge less the channel's. By our own rule, the glass's valence edge passes over one filled level for every 20 anions, which in oxides usually puts it 0.2 to 0.7 eV under the highest, and with nitrogen can put it further. Its conduction edge passes over up to as many empty levels that are spread over fewer than ten atoms.", "notes_on_the_results": {"why_null": "Most of this design's stacks have no gap, so charge can cross their interfaces and pin the line-up. The mean barriers are left null, as are those of each stack with no gap."}, "run_times": ["r²SCAN and HSE06 on the channel's crystal in our DFT code (8 atoms): 44 s on 16 vCPUs (Intel Xeon).", "melt, quench and vibrations of the glass with PET-MAD, 6 runs (132 atoms): 3,693 to 4,147 s each on 4 vCPUs (AMD EPYC).", "r²SCAN relaxation of the glass in our DFT code, 6 runs (132 atoms): 195 to 330 s each on 16 vCPUs (AMD EPYC, Intel Xeon).", "levels of the glass in our DFT code, once with HSE06 and twice with dielectric-dependent PBE0, 6 runs (132 atoms): 140 to 276 s each on 16 vCPUs (AMD EPYC, Intel Xeon).", "melt and quench of the insulator on the channel with PET-MAD, 10 runs (268 atoms): 1,279 to 1,551 s each on 16 vCPUs (AMD EPYC).", "r²SCAN relaxation of the stack in our DFT code, 10 runs (268 atoms): 266 to 785 s each on 16 vCPUs (AMD EPYC, Intel Xeon)."]}